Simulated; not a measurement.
{"formula": "Sr2AgFe2N3", "space_group": "C2/c", "property": "band gap", "method": {"name": "HSE06, without phonons or spin–orbit coupling", "program": "dft", "known_error": "In our tests on 44 magnetic insulators of 3d metals, HSE06 missed the measured gap, mostly an edge of absorption, by 0.7 eV on average, and was usually too wide."}, "notes": ["Whether the gap is direct is judged in the zone of the magnetic cell, which is twice as large as the crystal's primitive cell and folds its bands.", "HSE06 can open a false gap in a magnetic chalcogenide, pnictide or intermetallic compound of V, Cr, Fe, Co or Ni that is really a metal, or make a real gap far too wide: in one of our tests three times the measured one.", "The remaining notes are on the crystal's structure and ground state.", "r²SCAN can choose the wrong magnetic order, or give one to a crystal that really has none.", "r²SCAN puts the magnetic metals Cr, Fe and Co too low in energy beside many of their compounds, so this crystal's energy above the hull may be too high."], "structure": {"cell": {"a": 6.74, "b": 11.357, "c": 6.721, "beta": 90.94}, "sites": [["Ag", "4e", 0, 0.1829, 0.25], ["Sr", "8f", 0.2515, 0.4326, 0.102], ["Fe", "8f", 0.1287, 0.297, 0.6069], ["N", "4e", 0, 0.5868, 0.25], ["N", "8f", 0.15, 0.136, 0.5338]], "relaxed_in": "r²SCAN", "starting_structure": "a calculated one from the Open Quantum Materials Database"}, "values": {"band_gap_eV": 1.32, "gap_type": "indirect", "least_direct_gap_eV": 1.46}, "ground_state": {"method": "r²SCAN", "program": "dft", "energy_above_hull_meV_per_atom": 18, "band_gap_eV": 0.55, "magnetic_order": "antiferromagnetic"}, "run_times": {"this_property": ["HSE06 single point with band energies (32 atoms, 18 k-points, bands at 10 k-points, spin-polarised): 64 s on 32 vCPUs (AMD EPYC)."]}}